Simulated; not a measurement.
{"formula": "RbLi4Zn3F12", "space_group": "Im-3", "property": "band gap", "method": {"name": "HSE06, without phonons or spin–orbit coupling", "program": "dft", "known_error": "In our tests HSE06 and r²SCAN disagreed on which magnets are half-metals, as on Co₂MnSi and Co₂FeSi, and we have no test of one spin's gap against measurement."}, "notes": ["HSE06 exaggerates a metal's splitting of the spins, and can make a half-metal of one that really has no such gap, or no moments.", "The calculation keeps the crystal's symmetry, so it could miss a gap that needs orbitals or charges to order, or atoms to pair.", "The remaining notes are on the crystal's structure and ground state.", "Without a U, r²SCAN can turn an insulating oxide or halide with moments into a metal.", "r²SCAN can give a metal moments that are too large, or that the real one lacks, and can choose the wrong order."], "caution": "The crystal's structure or ground state is in some doubt; see the notes after the results.", "values": {"band_gap_eV": 0.0, "gap_of_one_spin_eV": 7.79}, "structure": {"cell": {"a": 7.537}, "sites": [["Rb", "2a", 0, 0, 0], ["Li", "8c", 0.25, 0.25, 0.25], ["Zn", "6b", 0, 0.5, 0.5], ["F", "24g", 0, 0.1816, 0.3229]], "relaxed_in": "r²SCAN", "starting_structure": "a calculated one from the Alexandria database"}, "ground_state": {"method": "r²SCAN", "program": "dft", "energy_above_hull_meV_per_atom": 71, "band_gap_eV": 0.0, "magnetic_order": "ferromagnetic", "kind_of_order_is_decided_in_this_method": false}, "notes_on_the_results": {"notes": ["It is a half-metal in HSE06: the majority spin has a gap of 7.79 eV, with the Fermi level about 0.8 eV above the gap's lower edge.", "In r²SCAN it is a half-metal too.", "The remaining notes are on the crystal's structure and ground state.", "The magnetic order is undecided, since a rougher run with opposed spins, which are slight within the atomic spheres, ended near or below parallel spins and wasn't followed up.", "The ground state's Fermi level lies less than 0.1 eV above a gap of about 0.3 eV, with 2 electrons between them for every 20 atoms, and less than 0.1 eV below a gap of about 5.7 eV, with 1 hole between them for every 20 atoms. A functional without exact exchange, or a high symmetry, can spread out a carrier that the real crystal traps."]}, "run_times": {"this_property": ["HSE06 single point with band energies (20 atoms, 4×4×4 k-mesh, bands at 4 k-points, spin-polarised): 65 s on 16 vCPUs (Intel Xeon)."]}}